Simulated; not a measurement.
{"formula": "Cu4InAl", "space_group": "F-43m", "property": "plasma frequency and Fermi velocity", "method": {"name": "r²SCAN", "program": "The DFT code and BoltzTraP2 26.3.1", "known_error": "In our tests on 28 metals, its plasma frequencies missed the measured ones by 13% in the median and were mostly too high, most of all in the magnets Fe and FeSn, at 1.7 and 2.6 times the measured."}, "notes": ["BoltzTraP2 interpolated the bands from 104 irreducible k-points. The sums over the Fermi surface are at 300 K, without spin–orbit coupling. The plasma frequency is Drude's, unscreened. All electrons are taken to have one mean free path λ, which isn't calculated. Correlations that make electrons heavier are left out."], "structure": {"cell": {"a": 6.898}, "sites": [["Cu", "16e", 0.6245, 0.6245, 0.6245], ["In", "4a", 0, 0, 0], ["Al", "4c", 0.25, 0.25, 0.25]], "relaxed_in": "r²SCAN", "starting_structure": "a calculated one from the Alexandria database"}, "values": {"plasma_frequency_eV": 6.24, "rms_fermi_velocity_1e5_m_per_s": 9.31, "resistivity_times_mean_free_path_1e-16_ohm_m2": 12.4}, "ground_state": {"method": "r²SCAN", "program": "dft", "energy_above_hull_meV_per_atom": 81, "magnetic_order": "none"}, "notes_on_the_results": {"notes": ["On their own k-mesh, these sums have 0.23 states per eV and atom at the Fermi level."]}, "run_times": {"this_property": ["r²SCAN single point with band energies, 3 runs (6 atoms, 8×8×8 k-mesh): from 14 s (bands at 45 k-points) to 61 s (bands at 320 k-points) on 4 vCPUs (Intel Xeon), summing to 96 s.", "BoltzTraP2, band interpolation and Boltzmann transport, 2 runs (6 atoms, 3 bands): 10 s (45 irreducible k-points) and 10 s (104 irreducible k-points) on 4 vCPUs (AMD EPYC).", "Together these used 7.7 vCPU-minutes."]}}